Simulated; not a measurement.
{"formula": "K2AgPuCl6", "space_group": "P2_1/c", "property": "electric field gradients and quadrupole couplings", "method": {"name": "r²SCAN+U (U = 1 eV on Pu)", "program": "dft", "known_error": "In our tests on 74 crystals, none a known magnet or with a U, 83 quadrupole couplings lay typically 10% from the measured ones, but small ones can be far off, and in four salts with nearly degenerate d orbitals Fe's Mössbauer splittings were mostly 1.6 to 3 times too large."}, "notes": ["The gradients are for atoms at rest. Vzz is the tensor's principal value of largest size. A coupling is the size of eQVzz/h, for the isotope's tabulated quadrupole moment Q (Stone, IAEA, INDC(NDS)-0833, 2021). A site's number counts its element's sites in the structure's order.", "Spin–orbit coupling is left out, which can move the gradients at and beside Pu. In our tests it moved some heavy elements' by next to nothing, and Bi's in Bi₂Se₃ by over half.", "The gradients are those of the magnetic state, whose order, uneven filling of the orbitals or slight distortion can give a site a gradient or an asymmetry that the structure's symmetry forbids. Where it makes a site's atoms differ, the largest is given. An NQR line leaves out the hyperfine field of that order, which would split it.", "The remaining notes are on the crystal's structure and ground state.", "With spin–orbit coupling a gap in r²SCAN+U is usually too narrow, so it needn't be nearer the real one than the gap without.", "r²SCAN+U can choose the wrong magnetic order, or give one to a crystal that really has none."], "caution": "The crystal's structure or ground state is in some doubt; see the notes after the results.", "structure": {"cell": {"a": 7.208, "b": 7.698, "c": 12.464, "beta": 123.75}, "sites": [["K", "4e", 0.2179, 0.0793, 0.7469], ["Ag", "2a", 0, 0, 0], ["Pu", "2d", 0.5, 0, 0.5], ["Cl", "4e", 0.1409, 0.1917, 0.4468], ["Cl", "4e", 0.2565, 0.6998, 0.4458], ["Cl", "4e", 0.3589, 0.0322, 0.2485]], "relaxed_in": "r²SCAN+U (U = 1 eV on Pu)", "starting_structure": "a calculated one from the Alexandria database"}, "values": {"sites": {"K": {"Vzz_1e21_V_per_m2": -0.72, "asymmetry": 0.49, "isotope": "39K", "quadrupole_coupling_size_MHz": 1.04, "highest_NQR_line_MHz": 0.543}, "Ag": {"Vzz_1e21_V_per_m2": 1.65, "asymmetry": 0.5}, "Pu": {"Vzz_1e21_V_per_m2": null}, "Cl1": {"Vzz_1e21_V_per_m2": 4.98, "asymmetry": 0.09, "Vzz_axis": "at 18° to its shortest bond (to Pu)", "isotope": "35Cl", "quadrupole_coupling_size_MHz": 9.84, "highest_NQR_line_MHz": 4.92}, "Cl2": {"Vzz_1e21_V_per_m2": 4.59, "asymmetry": 0.12, "Vzz_axis": "at 16° to its shortest bond (to Pu)", "isotope": "35Cl", "quadrupole_coupling_size_MHz": 9.07, "highest_NQR_line_MHz": 4.55}, "Cl3": {"Vzz_1e21_V_per_m2": 5.51, "asymmetry": 0.34, "Vzz_axis": "at 20° to its shortest bond (to Pu)", "isotope": "35Cl", "quadrupole_coupling_size_MHz": 10.9, "highest_NQR_line_MHz": 5.55}}}, "ground_state": {"method": "r²SCAN+U", "program": "dft", "energy_above_hull_meV_per_atom": 30, "magnetic_order": "ferromagnetic", "kind_of_order_is_decided_in_this_method": false}, "notes_on_the_results": {"notes": ["In 10²¹ V/m², Vzz comes out as +6.57 (asymmetry 0.17) at Pu. That isn't given as a value, since the f shell may be partly filled, and this calculation can't be relied on for which of its orbitals are filled.", "By Löwdin's projections, Cl1's p orbital along the axis of Vzz holds 1.79 electrons, and the two across it 1.88 each on average; Cl2's p orbital along the axis of Vzz holds 1.80 electrons, and the two across it 1.88 each on average; Cl3's p orbital along the axis of Vzz holds 1.79 electrons, and the two across it 1.88 each on average. These counts move charge from anions to cations, so they compare only between sites with like neighbours, and to about 0.03 electron. In our tests an imbalance of under 0.2 electron followed the gradient poorly.", "The remaining notes are on the crystal's structure and ground state.", "The ground state's moments on plutonium are the spins alone, without the orbital moments that spin–orbit coupling brings. The real moments on plutonium, and their order, may be quite different, or they may vanish.", "The magnetic order is undecided, since the lowest states are too close to rank with confidence. The spins lie 7.2 Å or more apart and hardly couple, so they would be paramagnetic at all but the lowest temperatures.", "The electrons with a U may settle in several states, and this is the lowest that a search found in this cell."]}, "run_times": {"this_property": ["r²SCAN+U single point with electric field gradients (20 atoms, 72 k-points, spin-polarised): 80 s on 16 vCPUs (Intel Xeon).", "r²SCAN+U single point (20 atoms, 72 k-points, spin-polarised): 99 s on 16 vCPUs (Intel Xeon).", "Together these used 48 vCPU-minutes."]}}